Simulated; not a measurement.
{"property": "capture of carriers at a defect's level", "host": "monoclinic HfO₂", "formula": "HfO2", "space_group": "P2_1/c", "defect": "Sn on a site of Hf next to Y on a site of Hf", "symbol": "Sn_Hf–Y_Hf", "level": "(+1/0)", "series": ["Capture at the levels of Sn_Hf–Y_Hf in monoclinic HfO₂", "Capture at the (+1/0) level of Sn_Hf in monoclinic HfO₂, alone and with a neighbouring defect", "Capture at the (+1/0) level of Y_Hf in monoclinic HfO₂, alone and with a neighbouring defect"], "method": "Every value is calculated by DFT, and not measured, in our plane-wave PAW DFT code. Each is under its method's name: the screened hybrid HSE06; DD-r²SCAN, which is r²SCAN with a share of 1/ε∞ = 0.22 of unscreened exact exchange; the middle-range hybrid HISS; or plain r²SCAN, whose gap is too narrow. The cell has 144 sites, on r²SCAN's lattice, with one mean-value k-point and smooth cutoffs centred on 510 eV (HSE06 and HISS) and 540 eV (DD-r²SCAN and r²SCAN). Each charge's start came from a search of many sites, shapes and spins in r²SCAN and HSE06, on an earlier build. HSE06 relaxed those starts. To find two states that a downhill path joins, one charge's structure is then given the other charge and relaxed. Each method relaxed both states at those spins, and followed each along the line through the minima, with closed shells kept unpolarised. Lower electronic states were searched for at both minima's structures, and not at the other points. The points take a looser SCF tolerance than the default, which moved a test's energy by under 0.2 meV. Where the carrier leaves its orbital on the defect, the difference of the two curves is extended as a straight line. Levels have Kumagai and Oba's correction (Phys. Rev. B 89, 195205), and count from that method's own band edges. The ions beyond the cell are added, as a second vibration that a point charge displaces, to the relaxation energies, Huang–Rhys factors, light, barriers and cross-sections. Cross-sections follow Alkauskas, Yan and Van de Walle (Phys. Rev. B 90, 075202), on each method's anharmonic curves. All take HSE06's electron–phonon coupling with the bands within 26 meV of the edge, uncorrected for the cell's charge, and a point charge's Sommerfeld factor at HSE06's harmonic mean mass. That analysis is by our own code. There is no spin–orbit coupling, dispersion term, vibrational entropy or narrowing of the gap by vibrations.", "lab_check": {"result": "This kind missed most of the marks that were set before it was compared with measurements. Only its levels passed. The figures are HSE06's, mostly for Si, Ge and GaN, and no gate oxide or silicon nitride was checked.", "levels": "Passed in HSE06 and DD-r²SCAN, and missed in the other two. 55 of 57 were found, and missed by 0.13 eV on average (10% of the gap), and by up to 0.67. DD-r²SCAN's missed by 0.13, HISS's by 0.18 and r²SCAN's by 0.28. Differences within a host missed by 0.14 eV, which is 90% of their mean size, though those over 0.2 eV had the right sign in 93% of pairs. The only three in oxides (Ga₂O₃ and ZnO) were all about 0.4 eV too shallow (34 to 71% of their depth). HSE06's gaps of GaN and AlN are 8% too narrow, and the other hybrids' 5 to 16% too wide. Oxides' gaps may be further off.", "relaxation_energies": "Missed. 20 were too large by 0.17 eV on average (53% of the measured mean), as an offset and not a factor, and the other hybrids' were larger still. In GaN about 0.07 eV of that comes from how the measured ones are defined. Changes within a host were good to 28%, and those over 0.1 eV had the right sign in 96% of pairs. Ten phonon energies were 37% too low, largely as they leave out the ions beyond the cell.", "light": "Missed. All 16 energies were too low, by 0.45 eV on average (17%; DD-r²SCAN's missed by 12% and HISS's by 11%) and by up to 1.3 in ZnO, though changes over 0.2 eV within a host all had the right sign. Ten widths in GaN were within 11% on average, but their order was unreliable.", "cross_sections": "Missed badly. 30 of 44 got a value. The 16 that release under three times their relaxation energy were off by a median factor of 10, and by up to 10⁵. The other 14 were off by a median factor of about 6,000, and by up to 10¹⁰ or more, nearly all too low, as were all 7 at attractive centres.", "barriers": "Missed. The cross-sections' own had a value for only 11, which missed by 0.02 eV on average, or as much as their size. Of the 16 classical barriers on the curves, 8 were under 0.1 eV, and the rest were 0.12 to 2.3 eV. So a high barrier or a small cross-section here doesn't show that the real capture is slow."}, "known_error": "A random sample, of 69 levels of 25 defects, was repeated in HSE06 in a cell about twice as large, at one k-point. In gaps over 2 eV the levels moved by 0.3% of the gap on average, the relaxation energies by 1.5% of their mean and the barriers by 5% of theirs. In narrower gaps those were 1.3%, 7% and 27%, the last mostly in a few cases. Cross-sections typically moved under twofold, but at worst by over 10⁵ (in Ge). By the later, fuller set of those repeats, about one in nine distances between the minima, and one in seven Huang–Rhys factors, moved by 10% or more. Searching 26 crossings in all coordinates changed their barriers by about 20% of their mean, and lowered 5 by over 0.1 eV. In a small cell, VASP's HSE06 repeated 172 sums of the two relaxation energies to 0.3% of their mean in the wider gaps, and to 0.5% in the narrower. In one more it ended in another electronic state, and was 55% higher. A barrier that rests on an extended curve is rough. Searching 61 defects again, with three times the random moves, found a lower state at 7 of their 183 stable charges (4%).", "definitions": "Q is the mass-weighted distance along the straight line from the higher charge's minimum (x = 0) to the lower's (x = 1). A charge's relaxation energy is its energy at the other's structure above its own minimum. Its phonon energy is from the cell's curvature along Q about that minimum, and its Huang–Rhys factor counts the phonons in its relaxation. A barrier on the curves is the least classical energy at which the two states meet, with the carrier at its band's edge. Tunnelling or a crossing off the line can make a real activation energy far lower, and a repulsive centre's field adds to it. Marcus's is (released − λ)²/4λ, for the mean relaxation energy λ, where the two are within twofold. A capture is inverted if it releases more than the final charge's relaxation energy. Light's energies are vertical ones, between the level and that band's edge. They're given where they lie in the gap and both charges keep the carrier on the defect, and don't show that it glows. A width is at half height, for a Gaussian. It takes one vibration along the line for all those in the cell, and so is narrower than they would give wherever soft and stiff ones both take part. A cross-section is for direct capture by many phonons alone, into one final structure, and is the coefficient over √(3kT/m), with the density-of-states mass. It leaves out capture through excited or hydrogen-like states, other vibrations, Auger capture and light, so a real one can be far larger. The carrier is taken to be in its band, though many oxides trap holes by themselves. A host's atom between the sites, with an empty site beside it, has sometimes just swung aside by about 1 Å, with its bonds whole. A small v is a vacancy.", "notes_with_values_in_HSE06_unless_they_name_another_method": ["In this host HSE06 traps a hole with no defect, about 0.11 eV from its band's edge. So a defect binds one only by as much as its level is deeper than that.", "Some of these results are doubtful; see the notes after them."], "band_gap_eV": {"HSE06": 5.72, "DD-r²SCAN": 6.58, "HISS": 6.58, "r²SCAN": 4.59}, "level_above_valence_band_eV": {"HSE06": 0.26, "DD-r²SCAN": 0.75, "HISS": 0.78}, "distance_between_the_minima_u½Å": {"HSE06": 3.04, "DD-r²SCAN": 3.18, "HISS": 3.26}, "longest_move_of_an_atom_Å": {"HSE06": 0.15, "DD-r²SCAN": 0.16, "HISS": 0.16}, "part_of_each_relaxation_energy_from_ions_beyond_the_cell_eV": 0.28, "states": [{"charge": 1, "net_spin_μB": 2, "structure_in_HSE06": "One Y lies on a 7-fold site of Hf, with 7 O at 2.20 to 2.37 Å. One Sn lies on a 7-fold site of Hf, with 6 O at 2.00 to 2.13 Å. Those two atoms are 3.92 Å apart.", "relaxation_is_a_rough_one_from_an_extended_curve_in": "HSE06, DD-r²SCAN and HISS", "relaxation_energy_eV": {"HSE06": 0.98, "DD-r²SCAN": 1.04, "HISS": 1.31}, "phonon_energy_meV": {"HSE06": 26, "DD-r²SCAN": 28, "HISS": 29}, "Huang_Rhys_factor": {"HSE06": 30.0, "DD-r²SCAN": 31.0, "HISS": 39.0}}, {"charge": 0, "net_spin_μB": 1, "structure_in_HSE06": "One Y lies on a 7-fold site of Hf, with 7 O at 2.14 to 2.39 Å. One Sn lies on a 7-fold site of Hf, with 6 O at 2.00 to 2.12 Å. Those two atoms are 3.94 Å apart.", "relaxation_energy_eV": {"HSE06": 1.24, "DD-r²SCAN": 1.34, "HISS": 1.43}, "phonon_energy_meV": {"HSE06": 30, "DD-r²SCAN": 30, "HISS": 31}, "Huang_Rhys_factor": {"HSE06": 35.0, "DD-r²SCAN": 38.0, "HISS": 40.0}}], "electron_capture": {"reaction": "Sn_Hf–Y_Hf(+1) + e⁻ → Sn_Hf–Y_Hf(0)", "centre": "attractive", "energy_released_eV": {"HSE06": 5.46, "DD-r²SCAN": 5.83, "HISS": 5.79}, "barrier_rests_on_an_extended_curve_in": "HSE06, DD-r²SCAN and HISS", "barrier_on_the_curves_eV": {"HSE06": "over 2.5", "DD-r²SCAN": "over 2.5", "HISS": "over 2.5"}, "Marcus's_barrier_eV": {"HSE06": "over 2.5", "DD-r²SCAN": "over 2.5", "HISS": "over 2.5"}, "emitted_light_eV": {"HSE06": 4.22, "DD-r²SCAN": 4.49, "HISS": 4.36}, "its_width_at_0_K_eV": {"HSE06": 0.54, "DD-r²SCAN": 0.55, "HISS": 0.56}, "doubts_on_the_cross_section": "In HSE06 the capture releases over three times its relaxation energy, where one vibration gives far too little, and other routes usually take over. An attractive centre often captures much faster through its hydrogen-like states.", "direct_multiphonon_cross_section_at_300_K_cm²": {"HSE06": "under 1e-24", "DD-r²SCAN": "under 1e-24", "HISS": "under 1e-24"}, "in_HSE06": {"coupling_eV_per_u½Å": 0.0058, "coupling_taken_at": "Sn_Hf–Y_Hf(+1)", "Sommerfeld_factor_at_300_K": 10.0}}, "hole_capture": {"reaction": "Sn_Hf–Y_Hf(0) + h⁺ → Sn_Hf–Y_Hf(+1)", "centre": "neutral", "energy_released_eV": {"HSE06": 0.26, "DD-r²SCAN": 0.75, "HISS": 0.78}, "barrier_rests_on_an_extended_curve_in": "HSE06, DD-r²SCAN and HISS", "barrier_on_the_curves_eV": {"DD-r²SCAN": 0.03, "HISS": 0.06}, "Marcus's_barrier_eV": {"HSE06": 0.16, "DD-r²SCAN": 0.04, "HISS": 0.06}, "absorbed_light_that_frees_the_carrier_eV": {"HSE06": 1.5, "DD-r²SCAN": 2.09, "HISS": 2.21}, "doubts_on_the_cross_section": "A value over 1.4e-14 cm² passes what s-wave scattering allows at 300 K, so it only shows that the capture is very fast.", "direct_multiphonon_cross_section_at_300_K_cm²": {"HSE06": 4.7e-16, "DD-r²SCAN": 5.5e-14, "HISS": 1.3e-14}, "its_range_among_the_hybrids_in_decades": 2.1, "in_HSE06": {"coupling_eV_per_u½Å": 0.059, "coupling_taken_at": "Sn_Hf–Y_Hf(+1)", "Sommerfeld_factor_at_300_K": 1.0, "coefficient_at_300_K_cm³_per_s": 3.1e-09, "cross_section_cm²": {"150 K": 5.3e-17, "450 K": 1.3e-15}, "its_activation_energy_near_300_K_eV": 0.08}}, "agreement_between_methods": {"the_level_lies": {"in the gap's lower half": "HSE06, DD-r²SCAN and HISS"}, "the_lower_barrier_on_the_curves_is": {"the hole's": "HSE06, DD-r²SCAN and HISS"}, "the_electron's_capture_is": {"inverted": "HSE06, DD-r²SCAN and HISS"}, "the_hole's_capture_is": {"not inverted": "HSE06, DD-r²SCAN and HISS"}, "range_of_λ_among_the_hybrids_as_percent_of_its_mean": 21}, "atoms_in_HSE06": {"orbital_that_takes_the_carrier": "By Löwdin's projections at x = 0.5 and one k-point, which can make like atoms differ, it has 53% on O9 (mostly p), 10% on O13 (mostly p) and 8% on O14 (mostly p), and 8% on the half of the atoms that is furthest from the defect.", "bonds_and_near_distances_that_change_most_Å_from_+1_to_0": ["Hf1–O9 2.205 → 2.084", "O9–Hf2 2.109 → 1.993", "O2–O9 3.02 → 3.12", "O9–Y1 2.245 → 2.145", "O15–Hf2 2.177 → 2.271", "Hf3–O13 2.218 → 2.132", "O16–Hf2 2.076 → 2.162"], "columns": "atom | place at x = 0, in Å from the defect's middle | move to x = 1, in Å | moments at x = 0 and 1, in μB | Bader charges likewise", "nearest_atoms": ["Y1 | 1.43 1.31 -0.31 | -0.05 0.08 0.02 | 0.03 0.02 | 2.28 2.27", "Sn1 | -1.43 -1.31 0.31 | -0.01 0.00 0.00 | 0.00 0.00 | 2.62 2.62", "O1 | 0.34 -2.23 0.44 | -0.01 0.00 0.00 | 0.00 0.00 | -1.35 -1.36", "O2 | -0.67 0.27 -0.68 | -0.02 -0.01 -0.01 | 0.30 0.34 | -1.18 -1.16", "O3 | -0.66 -0.48 2.04 | -0.01 0.00 0.00 | 0.00 0.00 | -1.36 -1.36", "O4 | -2.14 -2.49 -1.24 | 0.00 -0.01 0.00 | 0.01 0.00 | -1.38 -1.38", "O5 | -2.53 -2.72 1.36 | 0.00 -0.01 0.00 | 0.00 0.00 | -1.39 -1.39", "O6 | -2.99 -0.07 1.06 | -0.01 -0.01 0.00 | 0.00 0.00 | -1.39 -1.39", "O7 | 2.17 -0.13 1.19 | -0.02 0.02 0.00 | 0.00 0.00 | -1.41 -1.42", "O8 | 0.61 2.17 -2.19 | 0.03 -0.06 -0.08 | 0.03 0.00 | -1.35 -1.37", "O9 | 0.11 2.93 0.51 | 0.10 0.09 -0.04 | 0.73 0.00 | -0.87 -1.37", "O10 | 2.58 -0.18 -1.53 | -0.01 0.01 0.01 | 0.00 0.00 | -1.41 -1.41", "O11 | 3.04 2.57 -1.32 | 0.00 0.01 0.00 | 0.01 0.00 | -1.41 -1.41", "O12 | 2.55 2.52 1.37 | 0.05 0.00 0.01 | 0.00 0.00 | -1.41 -1.41", "Hf1 | 1.04 3.67 2.37 | -0.04 -0.06 -0.06 | 0.00 0.00 | 2.77 2.77", "O13 | -0.16 2.12 2.94 | -0.01 -0.02 0.10 | 0.10 0.00 | -1.31 -1.36", "Hf2 | -1.59 4.11 0.14 | 0.13 -0.06 0.01 | 0.00 0.00 | 2.75 2.76", "O14 | -0.24 5.44 -0.60 | -0.04 0.12 0.02 | 0.05 0.00 | -1.34 -1.36", "Hf3 | 0.59 1.44 4.92 | -0.01 0.01 0.01 | 0.01 0.00 | 2.77 2.77", "O15 | -2.61 5.13 -1.50 | 0.01 -0.02 -0.01 | 0.00 0.00 | -1.41 -1.41", "O16 | -3.07 5.19 1.12 | 0.03 -0.02 0.00 | 0.00 0.00 | -1.40 -1.41"]}, "curves_in_HSE06": {"columns": "x | Q in u½Å | the cell's energy in eV above its own minimum, of Sn_Hf–Y_Hf(+1) | of Sn_Hf–Y_Hf(0). Brackets mark a point that the curve leaves out, as one charge's electrons are changing their state there or before it, and a dash one that wasn't obtained.", "points": ["-1.75 | -5.31 | 2.596 | –", "-1.29 | -3.91 | 1.401 | –", "-0.85 | -2.59 | 0.606 | –", "-0.44 | -1.34 | 0.159 | (1.449)", "0.00 | 0.00 | 0.000 | 0.953", "0.25 | 0.76 | 0.046 | 0.543", "0.50 | 1.52 | 0.169 | 0.244", "0.75 | 2.28 | (0.297) | 0.062", "1.00 | 3.04 | (0.313) | 0.000", "1.38 | 4.18 | (0.445) | 0.145", "1.77 | 5.37 | (0.879) | 0.607", "2.16 | 6.55 | (1.647) | 1.407", "2.56 | 7.78 | (2.813) | 2.607"]}, "host_crystal": {"primitive_cell_Å": ["5.1136 0.0000 -0.0068", "0.0000 5.1816 0.0000", "-0.8647 0.0000 5.2237"], "supercell_matrix": [[-1, 2, -1], [1, 2, 1], [2, -1, -1]], "nearest_image_Å": 12.4, "means_over_directions_in_r²SCAN": {"optical_permittivity": 4.55, "static_permittivity": 17.6, "mean_longitudinal_optical_phonon_meV": 83}, "masses_of_one_band_and_valley_in_HSE06": {"electron": {"density_of_states": 1.6, "harmonic_mean": 1.3}, "hole": {"density_of_states": 3.1, "harmonic_mean": 2.7}}}, "notes_on_the_results": {"notes_with_values_in_HSE06_unless_they_name_another_method": ["In r²SCAN a carrier spread over the cell on relaxing, so there are no values.", "With no defect, this host traps two holes in HSE06 as an O–O bond, and this level is little deeper than that, if at all. "]}, "run_times": ["HSE06 relaxation and search for lower electronic states in our DFT code, 3 runs (144 atoms): 38 to 57 s each on one H100.", "HSE06 in our DFT code: both charges' relaxations, the points of both curves, and the searches for lower electronic states (144 atoms): 316 s on one H100.", "HSE06 relaxation of the perfect supercell, and band edges in the primitive cell, in our DFT code (144 atoms): 19 s on one H200.", "HSE06 electron–phonon couplings with the band edges in our DFT code (144 atoms): 127 s on one H100.", "DD-r²SCAN in our DFT code: both charges' relaxations, the points of both curves, and the searches for lower electronic states (144 atoms): 466 s on one H100.", "DD-r²SCAN relaxation of the perfect supercell, and band edges in the primitive cell, in our DFT code (144 atoms): 17 s on one H200.", "HISS in our DFT code: both charges' relaxations, the points of both curves, and the searches for lower electronic states (144 atoms): 420 s on one H100.", "HISS relaxation of the perfect supercell, and band edges in the primitive cell, in our DFT code (144 atoms): 49 s on one H200.", "r²SCAN in our DFT code: both charges' relaxations, the points of both curves, and the searches for lower electronic states (144 atoms): 1,492 s on 32 vCPUs (AMD EPYC 9755).", "r²SCAN relaxation of the perfect supercell, and band edges in the primitive cell, in our DFT code (144 atoms): 20 s on 32 vCPUs (AMD EPYC)."]}